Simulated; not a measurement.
{"formula": "Li4Mg2HgGa", "space_group": "P-4m2", "property": "optical response and colour of a metal", "method": {"name": "r²SCAN", "program": "dft", "known_error": "In our tests on 21 metals, its reflectance near 633 nm missed the measured one by 4 percentage points in the median, but by 19 to 28 in copper, TiN and AuAl₂, and in an earlier test by 38 in VN."}, "notes": ["The spectrum is that of independent particles, without local fields or spin–orbit coupling. The free electrons' damping isn't calculated, but taken as 0.1 eV. The transitions between bands are smeared by 0.1 eV, and their lifetimes, which would smooth peaks and dips, are left out.", "A reflectance is a flat surface's at normal incidence, and the colour is that of its mirror reflection in daylight. They and ε are means over polarisations. The film is free-standing and has that mean ε, and the sunlight is AM1.5G. The sphere is far smaller than the wavelength, and a value for a range is a mean over photon energy. The dip is the lowest clear local minimum from 390 to 750 nm, and its place is only rough.", "The lowest plasmon is taken as the first energy at which ε₁ rises through zero with an ε₂ under 2, or under 5 if that zero is sharp. The strongest peak of energy loss can lie far higher."], "structure": {"cell": {"a": 4.633, "c": 6.589}, "sites": [["Li", "1a", 0, 0, 0], ["Li", "1c", 0.5, 0.5, 0.5], ["Li", "2g", 0, 0.5, 0.2576], ["Mg", "2g", 0, 0.5, 0.7414], ["Hg", "1b", 0.5, 0.5, 0], ["Ga", "1d", 0, 0, 0.5]], "relaxed_in": "r²SCAN", "starting_structure": "a calculated one from the Open Quantum Materials Database"}, "values": {"unscreened_plasma_energy_of_free_electrons_eV": 6.05, "least_unscreened_plasma_energy_over_polarisations_eV": 5.61, "polarisation_of_plasmon_and_onset": "across c", "lowest_plasmon_eV": 2.07, "interband_onset_eV": null, "width_of_clear_window_above_plasmon_eV": 0.0, "reflectance_percent": {"450 nm": 62, "550 nm": 29, "633 nm": 63, "650 nm": 71}, "permittivity_at_633_nm": {"ε1": -4.1, "ε2": 2.9}, "dip_in_reflectance": {"wavelength_nm": 580, "reflectance_percent": 18}, "interband_ε2": {"0.5 eV": 76, "0.75 eV": 46, "1 eV": 17, "1.25 eV": 9.0, "1.5 eV": 5.3, "2 eV": 2.4, "3 eV": 13, "5 eV": 2.7}, "plasmonic_quality_−ε1/ε2_at_633_nm": 1.4, "colour_CIELAB": {"L*": 66, "a*": 18, "b*": -27, "C*": 33}, "sunlight_absorbed_by_an_opaque_piece_percent": 29, "daylight_through_a_10_nm_film_percent": 52, "width_of_hyperbolic_range_eV": 0.0, "absorption_of_a_small_sphere_in_water_um2_per_um3": {"400 to 700 nm": 21, "700 to 1350 nm": 3.6}, "mean_interband_ε2_from_800_to_2500_nm": 28}, "ground_state": {"method": "r²SCAN", "program": "dft", "energy_above_hull_meV_per_atom": 7, "magnetic_order": "none"}, "notes_on_the_results": {"notes": ["The free electrons' plasma energy is 6.05 eV (6.3 across c and 5.6 along c). The plasmon is given for light polarised across c, where the crystal conducts best. With the transitions between bands, the lowest plasmon lies at 2.07 eV, where that polarisation's ε₁ rises through zero and ε₂, with the free electrons' part, is 3.1. With such a loss a zero counts only if its width is under a fifth of its energy, and this one's width is 0.17 eV, which depends on the assumed damping. By axis, the lowest plasmons are: 2.07 eV across c and 2.10 eV along c.", "Up to 8 eV, the mean ε₂ of the transitions between bands has a local peak of 23 at 2.6 eV. For light polarised across c, the ε₂ of the transitions between bands is already over 1 at 0.3 eV, the lowest energy that is looked at, so no onset is given. It is over 1 at the plasmon, so no clear window, in which it would stay under 1, opens there.", "At 633 nm, by axis, ε is −3.7 + 3.1i across c and −4.8 + 2.5i along c. Depending on the polarisation, it reflects 59% across c and 71% along c, a contrast of 12 points.", "Between 0.5 and 5 eV, a small sphere of it in water absorbs with its most prominent peak at 1.99 eV, where its cross-section for each volume is 72 μm² per μm³ and ε is −3.8 + 2.4i for the polarisation that absorbs most. By 5 eV that cross-section has risen further, to 179. The sphere's plasmon needs ε₁ near −3.5 and a small ε₂."]}, "run_times": {"this_property": ["r²SCAN single point with independent-particle optics (8 atoms, 400 k-points, 100-point k-mesh for the optics, 76 bands, k·p interpolation between the k-points): 92 s on 4 vCPUs (Intel Xeon)."]}}